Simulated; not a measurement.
{"formula": "EuSe2", "space_group": "I4/mcm", "property": "relaxed structure and ground state", "method": {"name": "r²SCAN", "program": "VASP 6.6.1", "in_general": "The crystal is relaxed with density functional theory in VASP, a plane-wave PAW code, using r²SCAN, a meta-GGA functional, with spin. DFT starts from a learned potential's guess (PET-MAD or PET-OMat) where that lies near the starting structure, and from the starting structure too where the guess goes far. A few collinear magnetic orders are tried wherever a moment survives, and the relaxation keeps the starting symmetry unless such an order lowers it. All this is at 0 K, for perfectly ordered crystals, without zero-point energy, spin–orbit coupling, a Hubbard U or long-range dispersion forces. VASP gives the energies, forces and stresses, and our own optimiser moves the atoms and the cell, with the stress corrected for the finite cutoff.", "caveats": ["r²SCAN can make the volume of a compound of divalent Eu 5% too small. It also binds trivalent Eu too weakly, by about 0.6 eV for each Eu atom beyond its usual error, in our test against measurement.", "The ground state's runs didn't search the filling of the open d or f shell, so a state of lower energy, perhaps with a gap, may have been missed."]}, "notes": ["r²SCAN can make the volume of a compound of divalent Eu 5% too small. It also binds trivalent Eu too weakly, by about 0.6 eV for each Eu atom beyond its usual error, in our test against measurement."], "caution": "Some of these results are doubtful; see the notes after them.", "structure": {"cell": {"a": 6.369, "c": 7.67}, "sites": [["Eu", "4a", 0, 0, 0.25], ["Se", "8h", 0.1366, 0.6366, 0]], "relaxed_in": "r²SCAN", "starting_structure": "a calculated one from the Alexandria database", "before_relaxation": {"space_group": "I4/mcm", "cell": {"a": 6.371, "c": 7.768}, "sites": [["Eu", "4a", 0, 0, 0.25], ["Se", "8h", 0.1379, 0.6379, 0]]}}, "values": {"volume_Å3_per_atom": 25.93, "density_g_per_cm3": 6.62, "formation_energy_eV_per_atom": -1.561, "cohesive_energy_eV_per_atom": 3.99, "band_gap_eV": 0.0, "magnetic_order": "ferromagnetic", "net_spin_moment_μB_per_formula_unit": 7.0, "largest_atomic_spin_moment_μB": 6.78}, "notes_on_the_results": {"notes": ["Relaxed EuSe₂: space group I4/mcm, 6 atoms in the primitive cell, 25.93 Å³ per atom, 6.62 g/cm³", "Neighbours: Eu has 8 Se at 3.13 Å and 2 Eu at 3.83 Å [EuSe₈ square antiprism]. Se has 1 Se at 2.46 Å and 4 Eu at 3.13 Å.", "Formation energy: −1.561 eV per atom, from distorted bcc Eu (space group Cmme, antiferromagnetic in r²SCAN) and trigonal Se (space group P3_121).", "Magnetism: undecided, since the lowest states are too close to rank with confidence. One has opposed spins and no net moment, and the results here are for another, which is ferromagnetic, with a net moment of 7.00 μB per formula unit (μ₀M = 1.049 T). The pairs that Se bridges at over 140° are Eu–Se–Eu at 5.92 Å (142°). The moments within atomic spheres, whose radii are about 0.4 of each atom's shortest bond and so grow with it, are Eu 6.78 μB.", "This is the lowest state found from seven collinear starts. On the structure relaxed from parallel spins, rougher runs with fewer k-points give the states these energies in meV per Eu, by the share of Eu–Eu pairs that are opposed: parallel, 0; none at 3.83 Å, half at 4.50 Å and half at 5.92 Å, +0.7; none at 3.83 Å, all at 4.50 Å and all at 5.92 Å, +1.1; all at 3.83 Å, half at 4.50 Å and half at 5.92 Å, +3.3. With the full k-points, and relaxed only where that promised a gain, the best other state lies 1.4 meV per Eu higher. The list leaves out further states, from +3.4 up.", "Band gap (r²SCAN): none, as the valence and conduction bands overlap, by at least 0.27 eV. The density of states at the Fermi level, averaged over about 0.1 eV, is 0.19 per eV per atom. Its spin polarisation is 83%, in favour of the majority spin. It is on the verge of being a half-metal, and isn't counted as one: the minority spin has a gap of 0.97 eV, with the Fermi level within 0.05 eV of its upper edge. But r²SCAN puts europium's filled 4f states too high, which often closes a gap, and makes what is said of the two spins unreliable. The electrons here nearly fill whole bands, so the real crystal may well be a semiconductor."], "on_the_method": {"caveats": ["The density of states at the Fermi level, averaged over about 0.1 eV, is 0.19 per eV per atom. Its spin polarisation is 83%, in favour of the majority spin. It is on the verge of being a half-metal, and isn't counted as one: the minority spin has a gap of 0.97 eV, with the Fermi level within 0.05 eV of its upper edge. But r²SCAN puts europium's filled 4f states too high, which often closes a gap, and makes what is said of the two spins unreliable."]}}, "run_times": {"this_calculation": ["The learned potential PET-OMat, first guess at the structure, which DFT may not use (6 atoms): 10 s on 4 vCPUs (AMD EPYC).", "VASP, r²SCAN single point, 9 runs (spin-polarised): from 71 s (6 atoms, 3×3×3 k-mesh, light settings) to 16 min (12 atoms, 72 k-points, light settings) on 4 vCPUs (AMD EPYC), summing to 68 min.", "VASP, r²SCAN single point, 3 runs (spin-polarised): from 4.1 min (6 atoms, 8×8×8 k-mesh) to 13 min (12 atoms, 108 k-points, light settings) on 16 vCPUs (AMD EPYC), summing to 30 min.", "VASP, r²SCAN single point (12 atoms, 256 k-points, spin-polarised): 15 min on 32 vCPUs (AMD EPYC).", "The learned potential PET-OMat, finite-difference Hessian to precondition DFT's relaxation (6 atoms): 13 s on 4 vCPUs (AMD EPYC).", "VASP, r²SCAN relaxation (6 atoms, 5×5×5 k-mesh, spin-polarised, 6 steps): 6.5 min on 16 vCPUs (AMD EPYC).", "VASP, r²SCAN single point with band energies (6 atoms, 8×8×8 k-mesh, bands at 384 k-points, spin-polarised): 10 min on 16 vCPUs (AMD EPYC).", "Together these used 25 vCPU-hours."]}}